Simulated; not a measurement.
{"material": "amorphous SiO₂/largely crystalline HfO₂ with an oxide layer of 75% Zr and 25% Pb", "family": "dipole layers between amorphous silica and largely crystalline hafnia", "design": {"dopant": "Zr", "codopant": "Pb", "share": 25}, "added_cations_1e14_per_cm2": {"Pb": 1.81, "Zr": 5.44}, "method": "Learned potentials made this structure. NEP89 quenched the two films, and PET-MAD relaxed them, and then, with every mass set to 25 u, melted the middle of the stack at 5000 K, held it at 3200 K for 4.5 ps, cooled it to 1400 K in 9 ps and then to 100 K, and relaxed it. r²SCAN at 500 eV (PAW, Γ point, dipole correction) then relaxed it for up to 12 steps, towards 0.12 eV/Å. Atoms tagged 0 stayed where the potentials put them, and those tagged 2 moved as one body. The undoped stacks' and crystalline oxides' values were calculated beforehand in the DFT code, with the same PAW files. A threshold shift is the vacuum step of a blank, which is the same stack with a layer of HfO₂, less this stack's.", "check_against_measurements": "This method missed its check: for six elements, differences between mean shifts were 0.32 V off, where 0.25 was allowed and predicting no change gives 0.44. That supports a large change's direction, and not its size. The other quantities are unchecked. No measured shift was compared for Pb. No measured shift was compared for Zr.", "limits": "There is no silicon channel, gate metal or fixed charge, and the layer was put at the interface by hand. The potentials have no explicit long-range electrostatics. PET-MAD's energies favour large dipoles more than r²SCAN's do, so it probably exaggerates differences between layers. The slab's free faces can set its gap. The melt's height is fixed by an assumed volume for each oxide, which the added thickness mostly repeats.", "note": "This is one small glass. Its step scatters from glass to glass by 0.6 to 1.2 V, depending on the layer, so only the mean of many is a prediction. A state's shares are as the DFT code divides it among the atoms, and another division would give other shares.", "zero_of_the_shifts": "The blank only adds HfO₂ to HfO₂, which should shift nothing, yet its vacuum step lies 0.26 ± 0.05 V from that of the stack with no layer, for an unknown cause. So the zero of these shifts is unsure by about that much, and those from the blank were mostly more negative than the measured ones. This layer's mean shift is negative from the blank and positive from the stack with no layer, so the calculation doesn't show which way it moves a threshold.", "threshold_shift_of_all_cells_V": {"mean": -0.246, "standard_error": 0.059, "cells": 128, "mean_from_the_stack_with_no_layer": 0.019}, "r2SCAN": {"vacuum_step_hafnia_less_silica_eV": -0.215, "slab_gap_eV": 3.926, "highest_filled_state_shares": {"O": 0.95, "Si": 0.0, "Hf": 0.05, "Zr": 0.0, "Pb": 0.0}, "lowest_empty_state_shares": {"O": 0.33, "Si": 0.02, "Hf": 0.06, "Zr": 0.58, "Pb": 0.02}, "threshold_shift_V": -0.669, "largest_force_left_eV_per_angstrom": 0.274, "dopants": {"Pb": {"effective_coordination_number": 3.66, "oxygen_bond_angstrom": 2.349, "share_of_its_oxygens_on_Si": 0.12, "share_of_its_oxygens_on_Hf": 0.62}, "Zr": {"effective_coordination_number": 5.15, "oxygen_bond_angstrom": 2.072, "share_of_its_oxygens_on_Si": 0.23, "share_of_its_oxygens_on_Hf": 0.73}}, "Si_O_Si_bridges": 44, "oxygens_on_one_Si": 8, "O_O_bonds": 0}, "structure_from_the_learned_potentials": {"cell_angstrom": [10.5, 10.5, 29.0], "elements": "O Si O O O O Si O O O Si O O Si O O Si Si Si O O Si O O O Si Si O Si O O O Si O O Si Si O O Si O Si O Si O O O O Si Si O O Si O O Si O O Si O O O O O O O Si O O O Si O O O Hf O O O O O Hf O O Hf O O Hf O O O Hf O O O Hf O O O Hf O Hf O O O O O O O O O O O Hf O O Hf Hf Hf O O Hf O O Hf Hf Hf Hf Hf Hf Hf O O O Hf Hf Hf O O O O O O Hf O O O O Zr O O O O Zr Zr O Pb Pb O O O Zr Zr O O O Zr", "tags": "0100100010110011011101001011001101001001100010000001001000010111011011111122122211121122122121122121112221121222221121222221212221111111211112121111111111111111111111", "positions_angstrom": [[7.891, 5.193, 6.221], [9.261, 1.803, 10.255], [6.822, 0.282, 7.95], [1.609, 0.13, 7.901], [1.74, 1.571, 10.209], [0.536, 1.276, 5.779], [8.693, 3.921, 6.885], [8.406, 7.182, 7.922], [3.897, 8.469, 12.143], [0.491, 7.145, 7.814], [8.926, 4.699, 9.996], [7.741, 1.866, 9.757], [2.058, 3.404, 5.271], [9.74, 7.282, 8.861], [9.825, 6.062, 9.964], [7.373, 9.285, 9.87], [4.563, 2.6, 8.159], [2.671, 7.508, 11.535], [3.468, 4.78, 11.326], [5.072, 4.933, 11.548], [5.439, 8.671, 7.654], [8.799, 9.34, 10.695], [3.94, 5.146, 5.132], [1.858, 6.798, 5.541], [3.147, 4.947, 9.726], [4.308, 0.776, 5.831], [6.072, 5.914, 10.709], [1.48, 8.35, 12.22], [6.03, 9.64, 8.804], [7.02, 7.79, 5.748], [4.423, 6.443, 15.504], [3.404, 0.842, 12.019], [7.302, 1.797, 8.217], [9.854, 8.704, 9.617], [4.41, 7.724, 5.386], [0.564, 7.515, 6.218], [5.42, 8.841, 11.489], [9.622, 7.086, 5.59], [4.414, 2.258, 5.082], [3.119, 1.992, 10.942], [9.516, 3.352, 10.797], [1.221, 1.483, 8.703], [6.127, 2.892, 8.257], [3.434, 6.524, 5.868], [5.352, 6.218, 9.277], [3.928, 3.719, 7.205], [5.436, 10.142, 5.473], [4.317, 1.161, 7.422], [8.194, 6.815, 6.342], [3.628, 3.622, 5.616], [8.135, 2.38, 6.933], [2.722, 5.994, 12.106], [0.884, 2.815, 6.2], [3.536, 6.479, 7.478], [9.25, 0.42, 11.153], [1.424, 10.497, 6.279], [8.848, 4.271, 8.446], [2.868, 0.084, 5.543], [5.616, 8.594, 6.037], [10.113, 1.482, 8.929], [0.703, 9.109, 5.96], [6.129, 7.37, 11.404], [2.94, 3.353, 11.808], [4.978, 9.58, 10.047], [10.112, 3.799, 6.112], [4.116, 2.318, 9.702], [3.736, 6.305, 9.035], [1.507, 2.741, 7.716], [7.491, 5.151, 10.612], [8.704, 0.481, 17.029], [5.003, 7.4, 16.671], [2.973, 7.467, 9.931], [8.308, 8.746, 18.233], [9.144, 7.81, 15.453], [10.124, 0.693, 22.389], [8.376, 10.077, 22.102], [1.066, 6.162, 17.97], [6.624, 9.755, 23.913], [8.375, 7.354, 21.91], [8.372, 2.104, 21.902], [8.382, 7.172, 19.656], [3.076, 1.188, 20.15], [0.767, 10.152, 13.904], [4.873, 8.608, 23.491], [1.601, 7.981, 15.566], [6.543, 0.399, 15.45], [1.373, 8.609, 23.494], [1.372, 4.831, 22.104], [4.229, 2.511, 15.639], [4.873, 10.078, 22.099], [8.373, 3.355, 23.488], [6.692, 1.044, 20.264], [8.374, 4.829, 22.102], [4.469, 3.764, 18.132], [2.28, 9.348, 16.818], [3.124, 2.062, 23.858], [3.128, 7.314, 23.867], [6.456, 7.878, 16.204], [6.623, 5.942, 22.393], [9.744, 0.822, 19.977], [10.088, 0.84, 15.285], [1.269, 3.169, 18.102], [4.871, 4.83, 22.103], [6.62, 7.314, 23.861], [6.622, 2.063, 23.856], [3.458, 3.724, 20.297], [2.941, 0.818, 17.245], [4.87, 7.355, 21.907], [3.116, 6.286, 20.187], [4.871, 2.104, 21.902], [10.12, 2.061, 23.861], [1.373, 10.079, 22.101], [3.123, 0.693, 22.387], [1.37, 7.357, 21.912], [5.076, 6.226, 17.845], [8.275, 2.415, 19.908], [8.375, 8.607, 23.493], [1.801, 2.765, 20.018], [3.122, 9.755, 23.914], [1.37, 2.106, 21.904], [4.872, 3.355, 23.488], [10.125, 9.754, 23.917], [10.121, 7.312, 23.87], [1.32, 7.222, 19.719], [10.123, 5.945, 22.396], [10.065, 4.68, 18.38], [1.372, 3.357, 23.49], [6.625, 0.692, 22.386], [3.122, 5.945, 22.395], [4.71, 4.567, 16.335], [8.708, 2.287, 15.031], [10.151, 6.006, 20.202], [8.971, 8.5, 12.064], [5.004, 2.118, 19.67], [4.879, 5.228, 19.647], [9.986, 9.904, 18.629], [6.622, 4.503, 23.916], [4.231, 8.756, 17.141], [6.564, 3.971, 15.956], [10.061, 8.44, 19.989], [6.599, 6.258, 20.263], [10.122, 4.502, 23.918], [4.709, 0.681, 16.246], [3.121, 4.503, 23.918], [6.373, 3.59, 19.93], [0.505, 10.362, 16.82], [6.086, 9.745, 12.579], [7.462, 2.241, 16.579], [10.159, 4.78, 16.266], [5.781, 1.426, 17.798], [1.072, 2.123, 15.011], [1.572, 8.918, 18.633], [7.883, 9.201, 16.184], [1.184, 6.008, 15.76], [2.623, 4.574, 15.861], [8.466, 5.539, 15.032], [7.244, 0.935, 13.253], [3.476, 10.082, 14.94], [8.576, 3.081, 18.012], [10.132, 3.425, 20.059], [10.173, 8.332, 13.692], [2.632, 9.962, 13.205], [8.511, 5.891, 18.199], [0.15, 6.347, 14.003], [8.79, 10.02, 14.371], [2.236, 2.626, 16.423]]}, "structure_after_r2SCAN": {"cell_angstrom": [10.5, 10.5, 29.0], "elements": "O Si O O O O Si O O O Si O O Si O O Si Si Si O O Si O O O Si Si O Si O O O Si O O Si Si O O Si O Si O Si O O O O Si Si O O Si O O Si O O Si O O O O O O O Si O O O Si O O O Hf O O O O O Hf O O Hf O O Hf O O O Hf O O O Hf O O O Hf O Hf O O O O O O O O O O O Hf O O Hf Hf Hf O O Hf O O Hf Hf Hf Hf Hf Hf Hf O O O Hf Hf Hf O O O O O O Hf O O O O Zr O O O O Zr Zr O Pb Pb O O O Zr Zr O O O Zr", "tags": "0100100010110011011101001011001101001001100010000001001000010111011011111122122211121122122121122121112221121222221121222221212221111111211112121111111111111111111111", "positions_angstrom": [[7.891, 5.193, 6.221], [9.279, 1.84, 10.217], [6.822, 0.282, 7.95], [1.609, 0.13, 7.901], [1.729, 1.626, 10.208], [0.536, 1.276, 5.779], [8.693, 3.921, 6.885], [8.406, 7.182, 7.922], [3.938, 8.577, 12.166], [0.491, 7.145, 7.814], [8.899, 4.719, 9.994], [7.75, 1.899, 9.743], [2.058, 3.404, 5.271], [9.74, 7.282, 8.861], [9.805, 6.075, 9.966], [7.38, 9.272, 9.796], [4.563, 2.6, 8.159], [2.685, 7.698, 11.49], [3.407, 4.911, 11.34], [5.022, 5.036, 11.576], [5.439, 8.671, 7.654], [8.792, 9.383, 10.612], [3.94, 5.146, 5.132], [1.858, 6.798, 5.541], [3.105, 5.061, 9.738], [4.308, 0.776, 5.831], [6.055, 5.983, 10.729], [1.5, 8.624, 12.044], [6.03, 9.64, 8.804], [7.02, 7.79, 5.748], [4.009, 7.266, 15.395], [3.486, 0.951, 11.971], [7.302, 1.797, 8.217], [9.859, 8.728, 9.56], [4.41, 7.724, 5.386], [0.564, 7.515, 6.218], [5.452, 8.933, 11.518], [9.622, 7.086, 5.59], [4.414, 2.258, 5.082], [3.097, 2.095, 10.94], [9.51, 3.38, 10.784], [1.221, 1.483, 8.703], [6.127, 2.892, 8.257], [3.434, 6.524, 5.868], [5.352, 6.269, 9.286], [3.928, 3.719, 7.205], [5.436, 10.142, 5.473], [4.317, 1.161, 7.422], [8.194, 6.815, 6.342], [3.628, 3.622, 5.616], [8.135, 2.38, 6.933], [2.693, 6.177, 12.08], [0.884, 2.815, 6.2], [3.536, 6.479, 7.478], [9.267, 0.441, 11.065], [1.424, 10.497, 6.279], [8.848, 4.271, 8.446], [2.868, 0.084, 5.543], [5.616, 8.594, 6.037], [10.109, 1.515, 8.881], [0.703, 9.109, 5.96], [6.138, 7.44, 11.424], [2.88, 3.468, 11.783], [4.999, 9.633, 10.05], [10.112, 3.799, 6.112], [4.089, 2.41, 9.692], [3.74, 6.386, 9.04], [1.507, 2.741, 7.716], [7.456, 5.174, 10.598], [8.675, 1.17, 16.62], [4.845, 8.159, 16.468], [3.027, 7.6, 9.894], [8.246, 9.453, 17.844], [9.081, 8.491, 15.232], [10.228, 1.472, 21.973], [8.481, 10.856, 21.686], [1.265, 7.038, 17.553], [6.729, 10.534, 23.498], [8.48, 8.132, 21.494], [8.476, 2.882, 21.486], [8.463, 7.879, 19.196], [3.204, 1.926, 19.734], [0.754, 10.749, 13.458], [4.978, 9.386, 23.075], [1.708, 8.907, 15.051], [6.53, 1.174, 15.06], [1.477, 9.388, 23.079], [1.477, 5.609, 21.688], [4.209, 3.285, 15.191], [4.978, 10.856, 21.683], [8.477, 4.133, 23.072], [6.804, 1.819, 19.85], [8.479, 5.607, 21.686], [4.489, 4.51, 17.721], [2.317, 10.207, 16.539], [3.229, 2.841, 23.442], [3.233, 8.092, 23.451], [6.144, 8.812, 15.795], [6.728, 6.721, 21.977], [9.807, 1.593, 19.534], [10.08, 1.475, 14.822], [1.421, 3.944, 17.751], [4.976, 5.608, 21.687], [6.725, 8.093, 23.446], [6.727, 2.841, 23.44], [3.573, 4.472, 19.92], [2.938, 1.648, 16.862], [4.974, 8.133, 21.491], [3.212, 7.06, 19.764], [4.976, 2.882, 21.486], [10.224, 2.84, 23.445], [1.477, 10.857, 21.686], [3.228, 1.472, 21.971], [1.475, 8.135, 21.496], [5.29, 6.901, 17.43], [8.378, 3.214, 19.495], [8.479, 9.385, 23.077], [1.944, 3.492, 19.619], [3.227, 10.534, 23.499], [1.474, 2.884, 21.489], [4.976, 4.133, 23.072], [10.23, 10.532, 23.502], [10.225, 8.09, 23.454], [1.416, 8.062, 19.336], [10.227, 6.723, 21.98], [10.273, 5.41, 18.001], [1.476, 4.135, 23.074], [6.73, 1.47, 21.971], [3.227, 6.723, 21.979], [4.745, 5.291, 15.962], [8.726, 2.94, 14.58], [10.304, 6.766, 19.762], [8.914, 8.572, 11.984], [5.114, 2.862, 19.279], [4.968, 5.976, 19.253], [9.957, 10.652, 18.219], [6.727, 5.281, 23.5], [4.001, 9.294, 17.219], [6.554, 4.638, 15.537], [10.053, 9.178, 19.564], [6.71, 6.997, 19.837], [10.227, 5.28, 23.502], [4.724, 1.571, 15.874], [3.226, 5.281, 23.502], [6.462, 4.36, 19.486], [0.488, 11.1, 16.41], [6.192, 9.889, 12.51], [7.544, 2.973, 16.164], [10.626, 5.352, 15.958], [5.855, 2.205, 17.406], [1.084, 2.717, 14.538], [1.516, 9.827, 18.336], [7.777, 9.897, 15.827], [1.554, 6.829, 15.463], [2.749, 5.216, 15.278], [8.728, 6.139, 15.012], [7.095, 1.345, 12.866], [3.618, 10.698, 14.816], [8.695, 3.853, 17.569], [10.228, 4.182, 19.668], [10.177, 8.89, 13.514], [2.635, 10.128, 13.213], [8.72, 6.634, 17.673], [0.272, 7.002, 13.913], [8.748, 10.626, 14.007], [2.145, 3.421, 15.94]]}, "run_times": ["melt and quench of 2 cells with the learned potential PET-MAD, 64 runs (166 atoms): 2,293 to 5,320 s each on 4 vCPUs (AMD EPYC, Intel Xeon).", "r²SCAN relaxation, 128 runs (166 atoms): 128 to 1,080 s each on 16 vCPUs (AMD EPYC, Intel Xeon).", "HSE06 single point, 4 runs (166 atoms): 468 to 737 s each on 16 vCPUs (AMD EPYC, Intel Xeon)."]}